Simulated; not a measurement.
{"formula": "Rb3CdNi2F9", "space_group": "P-3m1", "property": "magnetic ordering temperature, exchange couplings and magnons", "method": {"name": "r²SCAN+U (U = 2.4 eV on Ni) fit to collinear orders' energies, with a classical Monte Carlo", "program": "The DFT code and UppASD 6.0.2", "known_error": "On oxides and fluorides with a U it was mostly too low, and came within a quarter of the measured ordering temperature for 7 of 9 in our first test but only 1 of 11 in a second, where it gave 0.1 to 2 times the measured one, and it was far too high for a ferromagnetic iodide."}, "notes": ["The couplings are from the energies of collinear orders, with the relaxed crystal held. 12 runs were made, in cells of up to 30 atoms. The k-meshes have 24 to 64 points.", "The magnons are from linear spin-wave theory without anisotropy.", "The Curie–Weiss temperature is much rougher than an ordering temperature, and can have the wrong sign where couplings compete.", "A coupling's neighbours are the number of such pairs that an atom of its first site has, on average.", "With the same couplings, quantum spins S would have mean-field and Curie–Weiss temperatures (S + 1)/S times as large as these classical ones.", "With a U the couplings and magnons may still be too strong. Classical spins order too low, which can hide that in the temperature.", "The remaining notes are on the crystal's structure and ground state.", "In our tests on five chlorides and bromides, the gap in r²SCAN with a U was up to 1.5 eV too narrow. We have tested no fluoride, whose gap may be several eV too narrow.", "r²SCAN+U can choose the wrong magnetic order, or give one to a crystal that really has none."], "values": {"neel_temperature_K": 58, "mean_field_temperature_K": 113, "curie_weiss_temperature_K": -126, "model_keeps_the_order": true, "magnon_bandwidth_meV": 28, "fastest_magnon_speed_km_per_s": 10, "slowest_magnon_speed_km_per_s": 6.8, "mean_spins_with_what_they_induce_μB": {"Ni": 2.0}, "chief_couplings": [{"pair": "Ni–Ni", "distance_Å": 4.1, "neighbours": 3, "spins": "opposed", "J_meV": -9.9}, {"pair": "Ni–Ni", "distance_Å": 5.91, "neighbours": 6, "spins": "parallel", "J_meV": -0.28}, {"pair": "Ni–Ni", "distance_Å": 6.04, "neighbours": 3, "spins": "opposed", "J_meV": -0.43}]}, "structure": {"cell": {"a": 5.908, "c": 7.259}, "sites": [["Rb", "1a", 0, 0, 0], ["Rb", "2d", "1/3", "2/3", 0.3296], ["Cd", "1b", 0, 0, 0.5], ["Ni", "2d", "1/3", "2/3", 0.8432], ["F", "3e", 0.5, 0, 0], ["F", "6i", 0.175, 0.825, 0.6795]], "relaxed_in": "r²SCAN+U (U = 2.4 eV on Ni)", "starting_structure": "a calculated one from the Alexandria database"}, "ground_state": {"method": "r²SCAN+U", "program": "dft", "energy_above_hull_meV_per_atom": 0, "magnetic_order": "antiferromagnetic"}, "notes_on_the_results": {"notes": ["They are fitted to E = −Σ J e·e over pairs of unit vectors, so a positive J favours parallel spins. There are 5 couplings, out to 7.3 Å, which take in those of longer bonds. Of the couplings, 2 are too small to tell from none, and taken as none. The fit misses the energies by 0.04 meV per spin, where those energies span 31 meV per spin.", "All of one atom's couplings add up to: Ni +29.2 meV. In such a sum each counts as positive where it favours this order. In the model, parallel spins lie 31 meV per spin above this order, with the structure held.", "In the model this order is stable against every small turn, so no spiral, canting or other order lies lower."]}, "run_times": {"this_property": ["r²SCAN+U single point, 5 runs (spin-polarised): from 15 s (15 atoms, 4×4×4 k-mesh) to 26 s (30 atoms, 36 k-points) on 4 vCPUs (Intel Xeon), summing to 1.8 min.", "r²SCAN+U single point, 7 runs (30 atoms, 24 k-points, spin-polarised): 7 to 20 s each on 16 vCPUs, summing to 80 s.", "UppASD, classical Heisenberg Monte Carlo temperature scan with the model's ground state and spin waves (2 spins and 12 couplings per cell, supercells of some thousands of spins): 16 s on 16 vCPUs (Intel Xeon).", "Together these used 33 vCPU-minutes."]}}